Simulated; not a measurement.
{"formula": "Ca3Rh2(SeO3)6", "space_group": "R-3c", "property": "spin–orbit splittings at the band edges", "method": {"name": "r²SCAN with spin–orbit coupling", "program": "dft", "known_error": "In our tests on 11 semiconductors with no atom heavier than tellurium, r²SCAN's split-off energies were typically 5% under the measured ones (in Carrier and Wei, arXiv:cond-mat/0403409), while its gaps are usually too narrow, and its spin splittings have had only one test against measurement (Sakano et al., arXiv:1205.3005)."}, "notes": ["The bands, and so the gap, were made self-consistent with spin–orbit coupling, with no atom moved.", "The crystal has an inversion, which with time reversal keeps every level twofold, so no band's spins are split.", "Coordinates of k are in the reciprocal axes of the conventional cell.", "The remaining notes are on the crystal's structure and ground state.", "In our tests on compounds of Rh, Ir, Pd, Pt or Au with oxygen or a halogen, the gap in r²SCAN was typically 30 to 50% narrower than HSE06's, which may itself be too wide."], "structure": {"cell": {"a": 8.489, "c": 39.378}, "sites": [["Ca", "18e", 0.4076, 0, 0.25], ["Rh", "6a", 0, 0, 0.25], ["Rh", "6b", 0, 0, 0], ["Se", "36f", 0.0119, 0.2984, 0.8035], ["O", "36f", 0.0608, 0.2298, 0.3913], ["O", "36f", 0.0661, 0.211, 0.032], ["O", "36f", 0.0948, 0.2207, 0.2183]], "relaxed_in": "r²SCAN", "starting_structure": "a guess, made by putting other elements into another crystal's structure, and relaxing or resizing it with learned potentials"}, "values": {"r²SCAN_gap_without_the_coupling_eV": 2.18, "r²SCAN_gap_with_the_coupling_eV": 2.14, "valence_top_at": "zone-boundary point k = (0, 0.5, 1)", "conduction_bottom_at": "zone-boundary point k = (0, 0.5, 1)", "valence_spin_splitting_meV": 0, "valence_spin_splitting_coefficient_α_eV_Å": 0, "conduction_spin_splitting_meV": 0, "conduction_spin_splitting_coefficient_α_eV_Å": 0}, "ground_state": {"method": "r²SCAN", "program": "dft", "energy_above_hull_meV_per_atom": 0, "magnetic_order": "none"}, "notes_on_the_results": {"notes": ["Without the coupling, neither edge is a threefold level that lies clear of the other bands, so no split-off energy is given."]}, "run_times": {"this_property": ["r²SCAN+SOC single point with band energies (58 atoms, 16 k-points, with a search for the band edges over many further k-points): 99 s on 16 vCPUs (Intel Xeon)."]}}